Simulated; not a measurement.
{"formula": "Cu2C3S3", "space_group": "P-1", "property": "surface energy and work function", "of": {"face": "(1 1 0)", "terminations": ["Cu, with S at 0.55 Å beneath it as cut", "S, with S at 0.33 Å and CuCS at 0.65 Å beneath it as cut"]}, "method": {"name": "r²SCAN on a slab", "program": "dft", "known_error": "In our r²SCAN tests, work functions were 0.2 eV too low on average and up to 0.7 (37 faces of 16 crystals), and five elements' mean surface energies within 21% of measurement; compounds' are untested."}, "notes": ["The surface stress is rough: in our test on one face of a metal, it went from 0.8 to 1.9 N/m with the mesh and the thickness.", "The cut breaks 6.0 Cu–S (2.27 to 2.36 Å) and 1.5 Cu–Cu (2.65 Å) bonds per nm², besides 3.0 Cu–S (3.04 Å) contacts, for the two new faces together.", "The slab's two sides differ, so its energy and stress are their means, and any pair of numbers is in the order of the terminations.", "The slab is bare and stoichiometric. A learned potential (PET-OMat) chose its cut and starting positions, from which r²SCAN relaxed it, with its middle held. A reconstruction may have been missed, and no other thickness was tried.", "The remaining notes are on the crystal's structure and ground state.", "r²SCAN puts Cu's and Ag's filled d levels too high, so such a compound's gap is typically 0.6 to 1.1 eV too narrow, and can close."], "caution": "Some of these results are doubtful; see the notes after them.", "values": {"mean_surface_energy_J_per_m2": 0.24, "work_function_eV": [5.07, 5.49], "mean_tensile_surface_stress_averaged_over_directions_N_per_m": 0.7, "outer_atoms_move_out_from_slab_middle_A": [{"Cu": -1.31}, {"S": -0.03}]}, "structure": {"cell": {"a": 3.878, "b": 8.24, "c": 8.318, "alpha": 63.42, "beta": 83.74, "gamma": 83.48}, "sites": [["Cu", "1a", 0, 0, 0], ["Cu", "1f", 0.5, 0, 0.5], ["Cu", "2i", 0.2037, 0.6289, 0.4761], ["C", "2i", 0.306, 0.5927, 0.09], ["C", "2i", 0.3808, 0.6832, 0.9039], ["C", "2i", 0.4288, 0.4109, 0.1848], ["S", "2i", 0.0436, 0.7063, 0.1981], ["S", "2i", 0.2358, 0.9118, 0.7845], ["S", "2i", 0.3563, 0.2994, 0.4208]], "relaxed_in": "r²SCAN", "starting_structure": "a calculated one from the Open Quantum Materials Database", "slab": {"atoms": 48, "thickness_A": 10.5, "surface_cell": {"a": 8.32, "b": 8.7, "gamma": 112.0}}}, "ground_state": {"method": "r²SCAN", "program": "dft", "energy_above_hull_meV_per_atom": 177, "magnetic_order": "none"}, "notes_on_the_results": {"notes": ["Relaxing moves Cu atoms by up to 1.4 Å, so the values are of a face that has rearranged, and may no longer end as it was cut.", "The atoms of so soft a crystal can stay where the learned potential left them, with forces under the limit, so the outer atoms' moves are unsure.", "Another cut of this face gives 0.23 J/m²."]}, "run_times": {"this_property": ["The learned potential PET-OMat, first guess at the structure, which DFT may not use (16 atoms): 12 s on 4 vCPUs (AMD EPYC).", "The learned potential PET-OMat, screening and relaxations of candidate slabs, 3 runs (at most 112 atoms): from 3.9 min (1 face) to 11 min (12 faces) on 16 vCPUs, summing to 19 min.", "r²SCAN relaxation in a fixed cell, 5 runs (cell with vacuum): from 56 s (48 atoms, 25 k-points, 6 steps) to 2.2 min (96 atoms, 15 k-points, 6 steps) on 16 vCPUs (AMD EPYC), summing to 8.1 min.", "r²SCAN single point, 10 runs: from 32 s (16 atoms, 931 k-points) to 1.9 min (96 atoms, 28 k-points, cell with vacuum) on 16 vCPUs (AMD EPYC), summing to 12 min.", "Together these used 10 vCPU-hours.", "These runs were for 5 cuts of its faces together."]}}